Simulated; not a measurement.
{"formula": "MnHfF6", "space_group": "C2/m", "property": "refractive index and optical absorption", "method": {"name": "r²SCAN+U+rVV10 by independent particles, moved to HSE06's gap, without excitons, local fields, phonons or spin–orbit coupling", "program": "dft", "known_error": "We have no test on magnets, and in our tests on 54 other crystals with direct gaps over 1.2 eV, it missed the refractive index measured below the gap by 3% on average."}, "notes": ["In a magnet one shift for all transitions is crude, and those within an ion's own shell, which colour many such crystals, are missing. Local fields would lower the index and the absorption most for light polarised perpendicular to its layers. In our tests on four layered semiconductors, that index less the one within the layers was 0.2 to 0.6 too high, so a large birefringence may be half the real one, and a small one many times too small or of the wrong sign.", "The onsets share the error of HSE06's gap. We have no test on such salts of divalent manganese, and in our tests on ten ionic halides without moments, to which it gave 4 to 6 eV, HSE06 was 1.1 to 2.6 eV narrower than the measured band gap.", "The remaining notes are on the crystal's structure and ground state.", "In our tests on five chlorides and bromides, the gap in r²SCAN with a U was up to 1.5 eV too narrow. We have tested no fluoride, whose gap may be several eV too narrow.", "r²SCAN+U+rVV10 can choose the wrong magnetic order, or give one to a crystal that really has none."], "caution": "The crystal's structure or ground state is in some doubt; see the notes after the results.", "structure": {"cell": {"a": 5.224, "b": 8.192, "c": 5.22, "beta": 101.99}, "sites": [["Mn", "2a", 0, 0, 0], ["Hf", "2d", 0, 0.5, 0.5], ["F", "4i", 0.25, 0, 0.7418], ["F", "8j", 0.2319, 0.3424, 0.7375]], "relaxed_in": "r²SCAN+U+rVV10 (U = 1.7 eV on Mn)", "starting_structure": "a calculated one from the Alexandria database"}, "values": {"refractive_index_at_long_wavelengths": 1.51, "electronic_permittivity": 2.29, "refractive_index_at_589_nm": 1.52, "refractive_index_at_589_nm_by_polarisation": {"along b": 1.49, "at 39° from a": 1.53, "at 51° from c": 1.56}, "birefringence_at_long_wavelengths": 0.066, "birefringence_at_589_nm": 0.068, "abbe_number": 80, "onset_of_direct_absorption_at_1_per_μm_eV": 6.56, "onset_above_band_gap_eV": 0.7, "onset_of_direct_absorption_at_10_per_μm_eV": 8.25, "direct_absorption_at_589_nm_per_μm": 0, "efficiency_of_an_ideal_solar_cell_0.5_μm_thick_by_direct_absorption_percent": 0.0}, "ground_state": {"method": "r²SCAN+U+rVV10", "program": "dft", "energy_above_hull_meV_per_atom": 86, "magnetic_order": "ferromagnetic", "kind_of_order_is_decided_in_this_method": false}, "notes_on_the_results": {"notes": ["Every transition is moved up by 1.29 eV, which makes the least direct gap 6.30 eV, as in HSE06. The band gap in HSE06 is 5.87 eV, and without phonons nothing is absorbed between the two.", "The transition across r²SCAN+U+rVV10's least direct gap, at Γ, is forbidden or nearly so: its Kane energy 2|p|²/m is under 0.01 eV. The first transition at that point whose mean Kane energy is 1 eV or more lies 2.40 eV higher.", "Some polarisation reaches 1 per μm at 6.53 eV, and each has done so by 6.98 eV. But they don't all reach it at once until 8.14 eV.", "Up to 13 eV, the mean ε₂, smoothed by 0.1 eV, has peaks of 0.31 at 6.8 eV, 0.59 at 8.4 eV and 3.7 at 10.5 eV.", "The remaining notes are on the crystal's structure and ground state.", "Another structure of this formula, one from the Materials Project in space group Fm-3m, lies 50 meV per atom below the crystal.", "The magnetic order is undecided, since the lowest states are too close to rank with confidence.", "The gap depends on the order: in r²SCAN+U+rVV10 and on the same k-points, another state, with opposed spins and no net moment, has a gap that is 0.38 eV wider."]}, "run_times": {"this_property": ["HSE06 single point with band energies (8 atoms, 63 k-points, bands at 7 k-points, spin-polarised): 20 s on 16 vCPUs (AMD EPYC).", "r²SCAN+U+rVV10 single point with independent-particle optics (8 atoms, 392 k-points, 196-point k-mesh for the optics, 79 bands, k·p interpolation between the k-points, spin-polarised): 43 s on 16 vCPUs (Intel Xeon).", "r²SCAN+U+rVV10 single point with independent-particle optics (8 atoms, 392 k-points, 1 k-point for the optics, 26 empty bands, spin-polarised): 25 s on 16 vCPUs (AMD EPYC).", "Together these used 23 vCPU-minutes."]}}